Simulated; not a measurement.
{"formula": "Fe4O5", "space_group": "Cmc2_1", "property": "relaxed structure and ground state", "method": {"name": "revPBE", "program": "dft", "in_general": "The crystal is relaxed with density functional theory in a plane-wave PAW code, using revPBE, a GGA functional, with spin. DFT starts from a learned potential's guess (PET-MAD or PET-OMat) where that lies near the starting structure, and from the starting structure too where the guess goes far. A few collinear magnetic orders are tried wherever a moment survives, and the relaxation keeps the starting symmetry unless such an order lowers it. All this is at 0 K, for perfectly ordered crystals, without zero-point energy, spin–orbit coupling, a Hubbard U or long-range dispersion forces.", "caveats": ["The ground state's runs didn't search the filling of the open d or f shell, so a state of lower energy, perhaps with a gap, may have been missed."]}, "caution": "Some of these results are doubtful; see the notes after them.", "structure": {"cell": {"a": 2.85, "b": 10.004, "c": 12.823}, "sites": [["Fe", "4a", 0, 0.0066, 0], ["Fe", "4a", 0, 0.2381, 0.1279], ["Fe", "4a", 0, 0.2527, 0.8706], ["Fe", "4a", 0, 0.4913, 0.251], ["O", "4a", 0, 0.1257, 0.3019], ["O", "4a", 0, 0.1531, 0.7133], ["O", "4a", 0, 0.3477, 0.0016], ["O", "4a", 0, 0.3975, 0.3996], ["O", "4a", 0, 0.4161, 0.6134]], "relaxed_in": "revPBE", "starting_structure": "a measured one from the Crystallography Open Database", "before_relaxation": {"space_group": "Cmcm", "cell": {"a": 2.896, "b": 9.822, "c": 12.581}, "sites": [["Fe", "4a", 0, 0, 0], ["Fe", "4c", 0, 0.4925, 0.25], ["Fe", "8f", 0, 0.2657, 0.616], ["O", "4c", 0, 0.8236, 0.25], ["O", "8f", 0, 0.0894, 0.1423], ["O", "8f", 0, 0.354, 0.0374]]}}, "values": {"volume_Å3_per_atom": 10.16, "density_g_per_cm3": 5.51, "formation_energy_eV_per_atom": -0.987, "band_gap_eV": 0.0, "magnetic_order": "antiferromagnetic", "net_spin_moment_μB_per_formula_unit": 0.0, "largest_atomic_spin_moment_μB": 3.46}, "measured": ["Measured at an unlisted temperature, in space group Cmcm: a = 2.896 Å, b = 9.822 Å and c = 12.581 Å (Guignard and Crichton, Mineralogical Magazine 78, 361, 2014; COD 9017651). The relaxed volume is 2.2% larger. The relaxed crystal is less symmetric than the measured one: its cell's shape differs by strains of up to 2.3%, and its atoms are displaced by up to 0.24 Å."], "notes_on_the_results": {"notes": ["Relaxed Fe₄O₅: space group Cmc2_1, 18 atoms in the primitive cell, 10.16 Å³ per atom, 5.51 g/cm³", "The crystal began in space group Cmcm with 18 atoms in the primitive cell, and lost some of that symmetry.", "Neighbours: Fe1 has 7 O (6 at 2.13 to 2.18 and 1 at 2.86 Å) and 3 Fe (1 at 2.84 and 2 at 2.85 Å) [1 more O at 3.17 Å]. Fe2 has 6 O (5 at 1.96 to 2.11 and 1 at 2.50 Å) and 3 Fe (1 at 2.84 and 2 at 2.85 Å) [FeO₆ octahedron, uneven bonds, angles 75 to 110°]. Fe3 and Fe4 have 6 O at 1.93 to 2.25 Å [FeO₆ octahedron, uneven bonds, angles 81 to 101°]. O1 has 6 Fe (4 at 2.07, 1 at 2.50 and 1 at 2.86 Å). O2, O4 and O5 have 5 Fe at 1.99 to 2.25 Å. O3 has 4 Fe (1 at 1.93, 1 at 1.96 and 2 at 2.13 Å).", "Formation energy: −0.987 eV per atom, from ferromagnetic bcc Fe (space group Im-3m) and O₂ molecules.", "Magnetism: undecided, since the lowest states are too close to rank with confidence. One has a net moment of 4.2 μB per formula unit, and the results here are for another, which is antiferromagnetic, with no net moment. Spins are parallel out to 2.85 Å, and opposed in all of the Fe1–Fe3 pairs at 2.97 Å and in all of the Fe2–Fe4 pairs at 2.98 Å. The pairs that O bridges at over 140° are Fe–O–Fe at 4.12 Å (151 to 173°), all opposed. The moments within atomic spheres, whose radii are about 0.4 of each atom's shortest bond and so grow with it, are Fe4 ±3.44, Fe1 ±3.46, Fe3 ±3.38, Fe2 ±3.34, O3 ±0.09, O4 ±0.04, O5 ±0.16 μB.", "This is the lowest state found from 55 collinear starts. On the structure relaxed from parallel spins, rougher runs with fewer k-points give the states these energies in meV per Fe, by the share of Fe–Fe pairs that are opposed: none at 2.89 Å, all at 2.92 Å, none at 2.96 Å, half at 3.23 Å, all at 4.11 Å, all at 4.16 Å and 1/4 at 6.46 Å, −146; this order (half at 2.89 Å, none at 2.92 Å, all at 2.96 Å, all at 3.23 Å, half at 4.11 Å, all at 4.16 Å and half at 6.46 Å), −142; half at 2.89 Å, none at 2.92 Å, all at 2.96 Å, all at 3.23 Å, half at 4.11 Å, all at 4.16 Å and 1/4 at 6.46 Å, −141; half at 2.89 Å, none at 2.92 Å, all at 2.96 Å, none at 3.23 Å, half at 4.11 Å, all at 4.16 Å and half at 6.46 Å, −133; parallel, 0. With each relaxed and with the full k-points, this state lies 178 meV per Fe below parallel spins. The order that is lowest in the list ends 4.5 meV per Fe above this one. The list leaves out further states, from −129 up.", "By our own fit to the orders' energies, the couplings compete. So a non-collinear order, which this search leaves out, may be lower on the undistorted crystal, although this order's distortion can make up for that.", "Band gap (revPBE): none, so it is a metal. The density of states at the Fermi level, averaged over about 0.1 eV, is 0.33 per eV per atom."], "on_the_method": {"caveats": ["By our own fit to the orders' energies, the couplings compete. So a non-collinear order, which this search leaves out, may be lower on the undistorted crystal, although this order's distortion can make up for that."]}}, "run_times": {"this_calculation": ["revPBE single point, 48 runs (18 atoms): from 16 s to 65 s (both of those: 120 k-points, spin-polarised, light settings) on 4 vCPUs, summing to 32 min.", "revPBE single point, 16 runs (spin-polarised): from 8 s (36 atoms, 60 k-points, light settings) to 58 s (36 atoms, 240 k-points) on 16 vCPUs, summing to 6.0 min.", "revPBE relaxation, 7 runs (spin-polarised): from 21 s (18 atoms, 216 k-points, 7 steps) to 1.8 min (18 atoms, 216 k-points, 8 steps) on 16 vCPUs, summing to 6.6 min.", "revPBE single point with band energies (18 atoms, 480 k-points, bands at 341 k-points, spin-polarised): 93 s on 16 vCPUs (AMD EPYC).", "Together these used 5.9 vCPU-hours."]}}